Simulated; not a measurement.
{"formula": "WMoCo6", "space_group": "P-6m2", "property": "relaxed structure and formation energy", "method": {"name": "r²SCAN", "program": "dft", "known_error": "On magnetic metals in our tests, it missed measured formation enthalpies by 0.08 eV per atom and volumes by 2% on average. Its competing phases and elements may have used any of our builds. Put on one zero, their energies agreed within 0.13 meV per atom in nine of ten, but about one magnetic run in fifty ended in another state."}, "notes": ["A learned potential took the relaxation's first steps, and DFT finished it. No distortion of lower symmetry was looked for, except any that an order of spins or orbitals brings, so the crystal may be unstable against one.", "The values with spin–orbit coupling rest on a further run, with no atom moved and the spins started along c. All the others leave it out.", "The hull is built from a list of measured and predicted phases of these elements, in the same method. Most of those were relaxed by a learned potential and then loosely by DFT, which in a few left the potential's cell as it was.", "In our tests the cohesive energies of 22 transition metals missed by 0.4 eV per atom on average, and a compound carries its elements' errors in proportion.", "The states at the Fermi level are averaged over about 0.1 eV.", "A label such as Co1 counts that element's sites, in the structure's order.", "The formation energy is relative to bcc W, bcc Mo and ferromagnetic fcc Co (lower in r²SCAN than its usual form).", "Our list of phases has no other structure of this formula, so none was compared.", "r²SCAN puts the magnetic metals Cr, Fe and Co too low in energy beside many of their compounds, so one that has been made can seem unstable, most of all where that element is among its competing phases. In our tests, the formation energies of CoSb, Co₂P, Zr₂Co, HfCo₂, FeGe, FeSi and Cr₃Si lay about 0.1 to 0.2 eV per atom above measured ones, but those of Pt's alloys with Cr or Fe (CrPt₃, FePt, FePt₃ and Fe₃Pt) lay about as far below.", "A non-collinear magnetic order, of which none was calculated, may be lower.", "r²SCAN can give a metal moments that are too large, or that the real one lacks, and can choose the wrong order."], "caution": "Some of these results are doubtful; see the notes after them.", "values": {"formation_energy_eV_per_atom": 0.095, "energy_above_hull_meV_per_atom": 97, "cohesive_energy_eV_per_atom": 5.15, "band_gap_eV": 0.0, "states_at_fermi_level_per_eV_per_atom": 0.66, "unenhanced_sommerfeld_coefficient_mJ_per_K2_per_mol_of_atoms": 1.55, "density_g_per_cm3": 11.42, "volume_Å3_per_atom": 11.51, "magnetic_order": "antiferromagnetic", "kind_of_order_is_decided_in_this_method": true, "net_moment_μB_per_formula_unit": 0.0, "formation_energy_with_spin_orbit_eV_per_atom": 0.098, "band_gap_with_spin_orbit_eV": 0.0, "states_at_fermi_level_with_spin_orbit_per_eV_per_atom": 0.66, "dimensions_of_bonding": 3, "is_polar": false, "nearest_neighbours_Å": {"Co–Co": 2.47, "Mo–Co": 2.54, "W–Co": 2.54}, "neighbours": {"W": "12 Co (6 at 2.54 and 6 at 2.55 Å) [anticuboctahedron]", "Mo": "12 Co (6 at 2.54 and 6 at 2.55 Å) [anticuboctahedron]", "Co1": "8 Co (2 at 2.48, 4 at 2.51 and 2 at 2.59 Å), 2 W at 2.54 Å and 2 Mo at 2.55 Å [anticuboctahedron]", "Co2": "8 Co (2 at 2.47, 4 at 2.51 and 2 at 2.60 Å), 2 Mo at 2.54 Å and 2 W at 2.55 Å [anticuboctahedron]"}, "shortest_distances_of_other_pairs_Å": {"W–Mo": 3.58}, "lowest_mixture_of_other_formulas": [{"formula": "Co", "share_of_atoms": 0.75}, {"formula": "WMo", "space_group": "Pm-3m", "share_of_atoms": 0.25, "formation_energy_eV_per_atom": -0.008, "structure_is_from": "OQMD"}], "energy_above_that_mixture_meV_per_atom": 97}, "structure": {"cell": {"a": 5.073, "c": 4.131}, "sites": [["W", "1a", 0, 0, 0], ["Mo", "1d", "1/3", "2/3", 0.5], ["Co", "3j", 0.5037, 0.4963, 0], ["Co", "3k", 0.829, 0.171, 0.5]], "relaxed_in": "r²SCAN", "before_relaxation": {"source": "a calculated one from the Alexandria database", "space_group": "P-6m2", "cell": {"a": 5.112, "c": 4.089}, "sites": [["W", "1a", 0, 0, 0], ["Mo", "1d", "1/3", "2/3", 0.5], ["Co", "3j", 0.5043, 0.4957, 0], ["Co", "3k", 0.8282, 0.1718, 0.5]]}}, "notes_on_the_results": {"notes": ["In its magnetic order, a distortion strains the crystal by up to 0.7% and shifts atoms by up to 0.01 Å, which is averaged out in the structure that is given."]}, "run_times": {"relaxation_and_ground_state": ["The learned potential PET-OMat, first guess at the structure, which DFT may not use (8 atoms): 7 s on 4 vCPUs (Intel Xeon).", "r²SCAN single point, 12 runs (8 atoms): from 5 s (441 k-points, light settings) to 42 s (441 k-points, spin-polarised, light settings) on 4 vCPUs (AMD EPYC), summing to 4.0 min.", "r²SCAN single point, 8 runs (spin-polarised): from 7 s (16 atoms, 216 k-points, light settings) to 70 s (16 atoms, 448 k-points) on 16 vCPUs, summing to 2.5 min.", "r²SCAN relaxation, 2 runs (spin-polarised): 17 s (8 atoms, 576 k-points, 7 steps) and 54 s (16 atoms, 210 k-points, 6 steps) on 16 vCPUs (Intel Xeon).", "r²SCAN single point (8 atoms, 441 k-points, spin-polarised, light settings): 33 s on 4 vCPUs (AMD EPYC).", "r²SCAN single point (8 atoms, 441 k-points, spin-polarised, light settings): 4.4 min on 16 vCPUs (Intel Xeon).", "r²SCAN relaxation, with its SCF unconverged (8 atoms, 576 k-points, spin-polarised): 49 s on 16 vCPUs (AMD EPYC).", "r²SCAN relaxation (8 atoms, 576 k-points, spin-polarised, 2 steps): 2.4 min on 16 vCPUs (Intel Xeon).", "r²SCAN single point with band energies (16 atoms, 448 k-points, bands at 240 k-points, spin-polarised): 38 s on 16 vCPUs (AMD EPYC).", "r²SCAN single point with density of states (16 atoms, 108 k-points, 864-point k-mesh for the density of states, spin-polarised): 45 s on 16 vCPUs (Intel Xeon).", "r²SCAN+SOC single point with density of states (16 atoms, 108 k-points, 864-point k-mesh for the density of states): 55 s on 16 vCPUs (AMD EPYC).", "Together these used 3.9 vCPU-hours."]}}